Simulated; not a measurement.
{"formula": "Au", "space_group": "Fm-3m", "property": "the elastic constants, and the bulk, shear and Young's moduli", "method": {"name": "small strains, starting from the crystal as relaxed in SCAN", "program": "VASP 6.6.1", "run_in": "SCAN", "as_run": ["VASP strained the relaxed crystal, in SCAN."], "in_general": "The cell is strained slightly along each independent direction, its atoms are relaxed, and the elastic constants are read from the stresses, in the ground state's own method and magnetic order. The moduli are Hill's means for a dense polycrystal at 0 K. They say how a perfect crystal gives at first, and nothing of when it yields or breaks. Our DFT code, VASP or ABINIT gives the forces and stresses, and our own scripts fit the constants to them. Outside our DFT code they also relax the atoms, and they correct VASP's stress for its cutoff."}, "notes": ["VASP strained the relaxed crystal, in SCAN."], "structure": {"cell": {"a": 4.092}, "sites": [["Au", "4a", 0, 0, 0]], "relaxed_in": "SCAN", "starting_structure": "a measured one from the Crystallography Open Database"}, "values": {"bulk_modulus_in_GPa": 167, "shear_modulus_in_GPa": 15, "Young's_modulus_in_GPa": 44}, "notes_on_the_results": {"notes": ["Elastic constants in GPa (atoms relaxed under strains of about 2%): C₁₁ = 179, C₁₂ = 162, C₄₄ = 22.1.", "A polycrystal, by Hill's mean: bulk modulus 167 GPa, shear modulus 15.1 GPa, Young's modulus 44.1 GPa, Poisson's ratio 0.46."]}, "run_times": {"this_calculation": ["The learned potential PET-OMat, finite-difference Hessian to precondition DFT's relaxation, 2 runs (1 atom): 1 s each on 4 vCPUs (AMD EPYC).", "VASP, SCAN relaxation in a fixed cell for the elastic constants, 2 runs (1 atom, 28×28×28 k-mesh, 1 step): 2.7 to 2.8 min each on 16 vCPUs (AMD EPYC).", "Together these used 88 vCPU-minutes."]}}